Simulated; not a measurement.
{"series": "A free film of wurtzite (P6₃mc) ZnO with (0001) faces, 6 layers of cations thick, in a 2×2 cell, at its crystal's own lattice", "what_changes": "what cancels the polarisation's bound charge", "about": "These values are gathered from the members' own records, and the series may have further members that aren't given here. A pair of members is compared in the methods that have both. The methods disagree on it if two put it in opposite orders, each by more than any stated margin, and it's otherwise too close to tell if one is within that margin. Signs are counted likewise. A percentage is null where the mean size is within the margin. Agreement between methods doesn't show that they're right.", "quantities": [{"quantity": "the film's energy over the compound's usual crystal, against free HCl at 0 K, in meV per cation", "methods_and_checks": ["Single points, in VASP unless another code is named, on r²SCAN+rVV10 structures that the learned potential PET-MAD searched, at 0 K with static nuclei. One-shot HSE06 is HSE06's energy and levels on r²SCAN+rVV10's orbitals, without self-consistency. It hasn't been checked against measurements. A search with twice the effort, from another seed, found a lower form, by over 0.02 J/m², in 3 of 34 films with an ending or moved ions that keep their phase. The largest gain was 0.09 J/m², or 8% of their mean surface energy. The records give the forms so found, but a film with no such start may have missed as much."], "members": [{"member": "1 × (Cl⁻ added on the polarisation's positive face and H⁺ added on its negative one)", "note": "Its faces have over 11 μC/cm² of uncancelled charge. The gap of the film is closed in r²SCAN+rVV10, so electrons may have moved between its faces or into empty states. Its k-mesh is then too coarse, so its energies and the vacuum's step are unsure, and no band edge is given. The bare film that its change counts from is only metastable, 0.14 J/m² over one that has left the phase, in r²SCAN+rVV10.", "r²SCAN+rVV10": 180.1, "r²SCAN": 156.1, "PBEsol": 136.1, "LDA": 139.0}, {"member": "2 × (Cl⁻ added on the polarisation's positive face and H⁺ added on its negative one)", "note": "The bare film that its change counts from is only metastable, 0.14 J/m² over one that has left the phase, in r²SCAN+rVV10.", "r²SCAN+rVV10": 47.5, "r²SCAN": 27.7, "PBEsol": 19.8, "LDA": 26.3, "one-shot HSE06": 13.8}, {"member": "3 × (Cl⁻ added on the polarisation's positive face and H⁺ added on its negative one)", "note": "Its faces have over 11 μC/cm² of uncancelled charge. The gap of the film is closed in r²SCAN+rVV10, so electrons may have moved between its faces or into empty states. Its k-mesh is then too coarse, so its energies and the vacuum's step are unsure, and no band edge is given. The bare film that its change counts from is only metastable, 0.14 J/m² over one that has left the phase, in r²SCAN+rVV10.", "r²SCAN+rVV10": 88.1, "r²SCAN": 76.7, "PBEsol": 58.7, "LDA": 60.1}, {"member": "4 × (Cl⁻ added on the polarisation's positive face and H⁺ added on its negative one)", "note": "Its faces have over 11 μC/cm² of uncancelled charge. The bare film that its change counts from is only metastable, 0.14 J/m² over one that has left the phase, in r²SCAN+rVV10. Some of its molecules are on no cation, and its levels depend on how those are turned, so they aren't compared.", "r²SCAN+rVV10": 102.2, "r²SCAN": 97.6, "PBEsol": 65.7, "LDA": 51.2, "one-shot HSE06": 101.5}], "agreement": {"margin": 3.0, "all methods": {"on_each_member's_sign": {"agree": 4, "disagree": 0}, "on_each_pair's_order": {"agree": 5, "disagree": 1}}, "r²SCAN against r²SCAN+rVV10": {"on_each_member's_sign": {"agree": 4, "disagree": 0}, "on_each_pair's_order": {"agree": 6, "disagree": 0}, "mean_difference": -14.9, "mean_absolute_difference_as_percent_of_the_mean_size": 14.3, "mean_absolute_difference_in_changes_between_members_as_percent_of_their_mean_size": 16.2}, "PBEsol against r²SCAN+rVV10": {"on_each_member's_sign": {"agree": 4, "disagree": 0}, "on_each_pair's_order": {"agree": 6, "disagree": 0}, "mean_difference": -34.4, "mean_absolute_difference_as_percent_of_the_mean_size": 32.9, "mean_absolute_difference_in_changes_between_members_as_percent_of_their_mean_size": 13.6}, "LDA against r²SCAN+rVV10": {"on_each_member's_sign": {"agree": 4, "disagree": 0}, "on_each_pair's_order": {"agree": 5, "disagree": 1}, "mean_difference": -35.3, "mean_absolute_difference_as_percent_of_the_mean_size": 33.8, "mean_absolute_difference_in_changes_between_members_as_percent_of_their_mean_size": 24.9}, "one-shot HSE06 against r²SCAN+rVV10": {"on_each_member's_sign": {"agree": 2, "disagree": 0}, "on_each_pair's_order": {"agree": 1, "disagree": 0}, "mean_difference": -17.2, "mean_absolute_difference_as_percent_of_the_mean_size": 23.0, "mean_absolute_difference_in_changes_between_members_as_percent_of_their_mean_size": 60.3}}}, {"quantity": "the film's gap, in eV", "methods_and_checks": [{"for": ["1 × (Cl⁻ added on the polarisation's positive face and H⁺ added on its negative one)", "1 × (F⁻ added on the polarisation's positive face and H⁺ added on its negative one)", "1 × (NH2⁻ added on the polarisation's positive face and H⁺ added on its negative one)", "1 × (OH⁻ added on the polarisation's positive face and H⁺ added on its negative one)", "2 × (Cl⁻ added on the polarisation's positive face and H⁺ added on its negative one)", "2 × (F⁻ added on the polarisation's positive face and H⁺ added on its negative one)", "2 × (NH2⁻ added on the polarisation's positive face and H⁺ added on its negative one)", "2 × (OH⁻ added on the polarisation's positive face and H⁺ added on its negative one)", "3 × (Cl⁻ added on the polarisation's positive face and H⁺ added on its negative one)", "3 × (F⁻ added on the polarisation's positive face and H⁺ added on its negative one)", "3 × (NH2⁻ added on the polarisation's positive face and H⁺ added on its negative one)", "3 × (OH⁻ added on the polarisation's positive face and H⁺ added on its negative one)", "4 × (Cl⁻ added on the polarisation's positive face and H⁺ added on its negative one)", "4 × (F⁻ added on the polarisation's positive face and H⁺ added on its negative one)", "4 × (NH2⁻ added on the polarisation's positive face and H⁺ added on its negative one)", "4 × (OH⁻ added on the polarisation's positive face and H⁺ added on its negative one)"], "about": "Single points, in VASP unless another code is named, on r²SCAN+rVV10 structures that the learned potential PET-MAD searched, at 0 K with static nuclei. One-shot HSE06 is HSE06's energy and levels on r²SCAN+rVV10's orbitals, without self-consistency. The crystals' ionisation energies in HSE06, one-shot or self-consistent, against 9 from photoemission on oxides and GaN: 7% off on average (our mark is 10%), and 3 are too large in size; the changes between them are 71% off (mark 50%), and 24 of 27 go the right way. This missed our marks. A search with twice the effort, from another seed, found a lower form, by over 0.02 J/m², in 3 of 34 films with an ending or moved ions that keep their phase. The largest gain was 0.09 J/m², or 8% of their mean surface energy. The records give the forms so found, but a film with no such start may have missed as much. With hydrogen on the faces, the levels depend on which of several nearly tied arrangements is lowest. In 33 of our first 94 watered films with several forms, those within 0.1 eV of each other differed by over 0.5 eV in the vacuum's step, and by up to 1.9 eV, or 30% of an ionisation energy. One-shot gaps are wider than self-consistent ones by 10% in TiO2, 32% in CeO2, and within 5% of them in our other compounds that had both."}, {"for": ["1 × (O²⁻ added on the polarisation's positive face and O²⁻ taken off on its negative one)"], "about": "Single points, in VASP unless another code is named, on r²SCAN+rVV10 structures that the learned potential PET-MAD searched, at 0 K with static nuclei. One-shot HSE06 is HSE06's energy and levels on r²SCAN+rVV10's orbitals, without self-consistency. The crystals' ionisation energies in HSE06, one-shot or self-consistent, against 9 from photoemission on oxides and GaN: 7% off on average (our mark is 10%), and 3 are too large in size; the changes between them are 71% off (mark 50%), and 24 of 27 go the right way. This missed our marks. A search with twice the effort, from another seed, found a lower form, by over 0.02 J/m², in 3 of 34 films with an ending or moved ions that keep their phase. The largest gain was 0.09 J/m², or 8% of their mean surface energy. The records give the forms so found, but a film with no such start may have missed as much. One-shot gaps are wider than self-consistent ones by 10% in TiO2, 32% in CeO2, and within 5% of them in our other compounds that had both."}], "members": [{"member": "1 × (Cl⁻ added on the polarisation's positive face and H⁺ added on its negative one)", "note": "Its faces have over 11 μC/cm² of uncancelled charge. The gap of the film is closed in r²SCAN+rVV10, so electrons may have moved between its faces or into empty states. Its k-mesh is then too coarse, so its energies and the vacuum's step are unsure, and no band edge is given. The bare film that its change counts from is only metastable, 0.14 J/m² over one that has left the phase, in r²SCAN+rVV10."}, {"member": "1 × (F⁻ added on the polarisation's positive face and H⁺ added on its negative one)", "note": "Its faces have over 11 μC/cm² of uncancelled charge. The gap of the film is closed in r²SCAN+rVV10, so electrons may have moved between its faces or into empty states. Its k-mesh is then too coarse, so its energies and the vacuum's step are unsure, and no band edge is given. The bare film that its change counts from is only metastable, 0.14 J/m² over one that has left the phase, in r²SCAN+rVV10."}, {"member": "1 × (NH2⁻ added on the polarisation's positive face and H⁺ added on its negative one)", "note": "Its faces have over 11 μC/cm² of uncancelled charge. The gap of the film is closed in r²SCAN+rVV10, so electrons may have moved between its faces or into empty states. Its k-mesh is then too coarse, so its energies and the vacuum's step are unsure, and no band edge is given. The bare film that its change counts from is only metastable, 0.14 J/m² over one that has left the phase, in r²SCAN+rVV10."}, {"member": "1 × (OH⁻ added on the polarisation's positive face and H⁺ added on its negative one)", "note": "Its faces have over 11 μC/cm² of uncancelled charge. The gap of the film is closed in r²SCAN+rVV10, so electrons may have moved between its faces or into empty states. Its k-mesh is then too coarse, so its energies and the vacuum's step are unsure, and no band edge is given. The bare film that its change counts from is only metastable, 0.14 J/m² over one that has left the phase, in r²SCAN+rVV10."}, {"member": "1 × (O²⁻ added on the polarisation's positive face and O²⁻ taken off on its negative one)", "note": "The gap of the film is only 0.22 eV in r²SCAN+rVV10, so electrons may have moved between its faces or into empty states. Its k-mesh is then too coarse, so its energies and the vacuum's step are unsure, and no band edge is given. The bare film that its change counts from is only metastable, 0.14 J/m² over one that has left the phase, in r²SCAN+rVV10."}, {"member": "2 × (Cl⁻ added on the polarisation's positive face and H⁺ added on its negative one)", "note": "The bare film that its change counts from is only metastable, 0.14 J/m² over one that has left the phase, in r²SCAN+rVV10.", "r²SCAN+rVV10": 1.34, "one-shot HSE06": 2.39}, {"member": "2 × (F⁻ added on the polarisation's positive face and H⁺ added on its negative one)", "note": "The bare film that its change counts from is only metastable, 0.14 J/m² over one that has left the phase, in r²SCAN+rVV10.", "r²SCAN+rVV10": 1.34, "one-shot HSE06": 2.7}, {"member": "2 × (NH2⁻ added on the polarisation's positive face and H⁺ added on its negative one)", "note": "The bare film that its change counts from is only metastable, 0.14 J/m² over one that has left the phase, in r²SCAN+rVV10.", "r²SCAN+rVV10": 1.4, "one-shot HSE06": 2.74}, {"member": "2 × (OH⁻ added on the polarisation's positive face and H⁺ added on its negative one)", "note": "The bare film that its change counts from is only metastable, 0.14 J/m² over one that has left the phase, in r²SCAN+rVV10.", "r²SCAN+rVV10": 1.34, "one-shot HSE06": 2.69}, {"member": "3 × (Cl⁻ added on the polarisation's positive face and H⁺ added on its negative one)", "note": "Its faces have over 11 μC/cm² of uncancelled charge. The gap of the film is closed in r²SCAN+rVV10, so electrons may have moved between its faces or into empty states. Its k-mesh is then too coarse, so its energies and the vacuum's step are unsure, and no band edge is given. The bare film that its change counts from is only metastable, 0.14 J/m² over one that has left the phase, in r²SCAN+rVV10."}, {"member": "3 × (F⁻ added on the polarisation's positive face and H⁺ added on its negative one)", "note": "Its faces have over 11 μC/cm² of uncancelled charge. The gap of the film is closed in r²SCAN+rVV10, so electrons may have moved between its faces or into empty states. Its k-mesh is then too coarse, so its energies and the vacuum's step are unsure, and no band edge is given. The bare film that its change counts from is only metastable, 0.14 J/m² over one that has left the phase, in r²SCAN+rVV10."}, {"member": "3 × (NH2⁻ added on the polarisation's positive face and H⁺ added on its negative one)", "note": "Its faces have over 11 μC/cm² of uncancelled charge. The relaxation of the film didn't fully settle, and a force of 0.03 eV/Å is left. The gap of the film is closed in r²SCAN+rVV10, so electrons may have moved between its faces or into empty states. Its k-mesh is then too coarse, so its energies and the vacuum's step are unsure, and no band edge is given. The bare film that its change counts from is only metastable, 0.14 J/m² over one that has left the phase, in r²SCAN+rVV10."}, {"member": "3 × (OH⁻ added on the polarisation's positive face and H⁺ added on its negative one)", "note": "Its faces have over 11 μC/cm² of uncancelled charge. The gap of the film is closed in r²SCAN+rVV10, so electrons may have moved between its faces or into empty states. Its k-mesh is then too coarse, so its energies and the vacuum's step are unsure, and no band edge is given. The bare film that its change counts from is only metastable, 0.14 J/m² over one that has left the phase, in r²SCAN+rVV10."}, {"member": "4 × (Cl⁻ added on the polarisation's positive face and H⁺ added on its negative one)", "note": "Its faces have over 11 μC/cm² of uncancelled charge. The bare film that its change counts from is only metastable, 0.14 J/m² over one that has left the phase, in r²SCAN+rVV10. Some of its molecules are on no cation, and its levels depend on how those are turned, so they aren't compared."}, {"member": "4 × (F⁻ added on the polarisation's positive face and H⁺ added on its negative one)", "note": "Its faces have over 11 μC/cm² of uncancelled charge. The relaxation of the film didn't fully settle, and a force of 0.02 eV/Å is left. The gap of the film is closed in r²SCAN+rVV10, so electrons may have moved between its faces or into empty states. Its k-mesh is then too coarse, so its energies and the vacuum's step are unsure, and no band edge is given. A triplet of the film lies 0.18 eV lower in r²SCAN+rVV10. The values are those without spin. The bare film that its change counts from is only metastable, 0.14 J/m² over one that has left the phase, in r²SCAN+rVV10. Some of its molecules are on no cation, and its levels depend on how those are turned, so they aren't compared."}, {"member": "4 × (NH2⁻ added on the polarisation's positive face and H⁺ added on its negative one)", "note": "Its faces have over 11 μC/cm² of uncancelled charge. The bare film that its change counts from is only metastable, 0.14 J/m² over one that has left the phase, in r²SCAN+rVV10. Some of its molecules are on no cation, and its levels depend on how those are turned, so they aren't compared."}, {"member": "4 × (OH⁻ added on the polarisation's positive face and H⁺ added on its negative one)", "note": "Its faces have over 11 μC/cm² of uncancelled charge. The gap of the film is closed in r²SCAN+rVV10, so electrons may have moved between its faces or into empty states. Its k-mesh is then too coarse, so its energies and the vacuum's step are unsure, and no band edge is given. A triplet of the film lies 0.17 eV lower in r²SCAN+rVV10. The values are those without spin. The bare film that its change counts from is only metastable, 0.14 J/m² over one that has left the phase, in r²SCAN+rVV10. Some of its molecules are on no cation, and its levels depend on how those are turned, so they aren't compared."}], "agreement": {"margin": 0.05, "one-shot HSE06 against r²SCAN+rVV10": {"on_each_member's_sign": {"agree": 4, "disagree": 0}, "on_each_pair's_order": {"agree": 1, "disagree": 0, "too_close_to_tell": 5}, "mean_difference": 1.28, "mean_absolute_difference_as_percent_of_the_mean_size": 94.1, "mean_absolute_difference_in_changes_between_members_as_percent_of_their_mean_size": null}}}, {"quantity": "the crystal's ionisation energy through the film's faces, as their mean, in eV", "methods_and_checks": [{"for": ["1 × (Cl⁻ added on the polarisation's positive face and H⁺ added on its negative one)", "1 × (F⁻ added on the polarisation's positive face and H⁺ added on its negative one)", "1 × (NH2⁻ added on the polarisation's positive face and H⁺ added on its negative one)", "1 × (OH⁻ added on the polarisation's positive face and H⁺ added on its negative one)", "2 × (Cl⁻ added on the polarisation's positive face and H⁺ added on its negative one)", "2 × (F⁻ added on the polarisation's positive face and H⁺ added on its negative one)", "2 × (NH2⁻ added on the polarisation's positive face and H⁺ added on its negative one)", "2 × (OH⁻ added on the polarisation's positive face and H⁺ added on its negative one)", "3 × (Cl⁻ added on the polarisation's positive face and H⁺ added on its negative one)", "3 × (F⁻ added on the polarisation's positive face and H⁺ added on its negative one)", "3 × (NH2⁻ added on the polarisation's positive face and H⁺ added on its negative one)", "3 × (OH⁻ added on the polarisation's positive face and H⁺ added on its negative one)", "4 × (Cl⁻ added on the polarisation's positive face and H⁺ added on its negative one)", "4 × (F⁻ added on the polarisation's positive face and H⁺ added on its negative one)", "4 × (NH2⁻ added on the polarisation's positive face and H⁺ added on its negative one)", "4 × (OH⁻ added on the polarisation's positive face and H⁺ added on its negative one)"], "about": "Single points, in VASP unless another code is named, on r²SCAN+rVV10 structures that the learned potential PET-MAD searched, at 0 K with static nuclei. One-shot HSE06 is HSE06's energy and levels on r²SCAN+rVV10's orbitals, without self-consistency. The crystals' ionisation energies in HSE06, one-shot or self-consistent, against 9 from photoemission on oxides and GaN: 7% off on average (our mark is 10%), and 3 are too large in size; the changes between them are 71% off (mark 50%), and 24 of 27 go the right way. This missed our marks. A search with twice the effort, from another seed, found a lower form, by over 0.02 J/m², in 3 of 34 films with an ending or moved ions that keep their phase. The largest gain was 0.09 J/m², or 8% of their mean surface energy. The records give the forms so found, but a film with no such start may have missed as much. With hydrogen on the faces, the levels depend on which of several nearly tied arrangements is lowest. In 33 of our first 94 watered films with several forms, those within 0.1 eV of each other differed by over 0.5 eV in the vacuum's step, and by up to 1.9 eV, or 30% of an ionisation energy. One-shot gaps are wider than self-consistent ones by 10% in TiO2, 32% in CeO2, and within 5% of them in our other compounds that had both."}, {"for": ["1 × (O²⁻ added on the polarisation's positive face and O²⁻ taken off on its negative one)"], "about": "Single points, in VASP unless another code is named, on r²SCAN+rVV10 structures that the learned potential PET-MAD searched, at 0 K with static nuclei. One-shot HSE06 is HSE06's energy and levels on r²SCAN+rVV10's orbitals, without self-consistency. The crystals' ionisation energies in HSE06, one-shot or self-consistent, against 9 from photoemission on oxides and GaN: 7% off on average (our mark is 10%), and 3 are too large in size; the changes between them are 71% off (mark 50%), and 24 of 27 go the right way. This missed our marks. A search with twice the effort, from another seed, found a lower form, by over 0.02 J/m², in 3 of 34 films with an ending or moved ions that keep their phase. The largest gain was 0.09 J/m², or 8% of their mean surface energy. The records give the forms so found, but a film with no such start may have missed as much. One-shot gaps are wider than self-consistent ones by 10% in TiO2, 32% in CeO2, and within 5% of them in our other compounds that had both."}], "members": [{"member": "1 × (Cl⁻ added on the polarisation's positive face and H⁺ added on its negative one)", "note": "Its faces have over 11 μC/cm² of uncancelled charge. The gap of the film is closed in r²SCAN+rVV10, so electrons may have moved between its faces or into empty states. Its k-mesh is then too coarse, so its energies and the vacuum's step are unsure, and no band edge is given. The bare film that its change counts from is only metastable, 0.14 J/m² over one that has left the phase, in r²SCAN+rVV10."}, {"member": "1 × (F⁻ added on the polarisation's positive face and H⁺ added on its negative one)", "note": "Its faces have over 11 μC/cm² of uncancelled charge. The gap of the film is closed in r²SCAN+rVV10, so electrons may have moved between its faces or into empty states. Its k-mesh is then too coarse, so its energies and the vacuum's step are unsure, and no band edge is given. The bare film that its change counts from is only metastable, 0.14 J/m² over one that has left the phase, in r²SCAN+rVV10."}, {"member": "1 × (NH2⁻ added on the polarisation's positive face and H⁺ added on its negative one)", "note": "Its faces have over 11 μC/cm² of uncancelled charge. The gap of the film is closed in r²SCAN+rVV10, so electrons may have moved between its faces or into empty states. Its k-mesh is then too coarse, so its energies and the vacuum's step are unsure, and no band edge is given. The bare film that its change counts from is only metastable, 0.14 J/m² over one that has left the phase, in r²SCAN+rVV10."}, {"member": "1 × (OH⁻ added on the polarisation's positive face and H⁺ added on its negative one)", "note": "Its faces have over 11 μC/cm² of uncancelled charge. The gap of the film is closed in r²SCAN+rVV10, so electrons may have moved between its faces or into empty states. Its k-mesh is then too coarse, so its energies and the vacuum's step are unsure, and no band edge is given. The bare film that its change counts from is only metastable, 0.14 J/m² over one that has left the phase, in r²SCAN+rVV10."}, {"member": "1 × (O²⁻ added on the polarisation's positive face and O²⁻ taken off on its negative one)", "note": "The gap of the film is only 0.22 eV in r²SCAN+rVV10, so electrons may have moved between its faces or into empty states. Its k-mesh is then too coarse, so its energies and the vacuum's step are unsure, and no band edge is given. The bare film that its change counts from is only metastable, 0.14 J/m² over one that has left the phase, in r²SCAN+rVV10."}, {"member": "2 × (Cl⁻ added on the polarisation's positive face and H⁺ added on its negative one)", "note": "The bare film that its change counts from is only metastable, 0.14 J/m² over one that has left the phase, in r²SCAN+rVV10.", "r²SCAN+rVV10": 6.06, "one-shot HSE06": 7.13}, {"member": "2 × (F⁻ added on the polarisation's positive face and H⁺ added on its negative one)", "note": "The bare film that its change counts from is only metastable, 0.14 J/m² over one that has left the phase, in r²SCAN+rVV10.", "r²SCAN+rVV10": 5.88, "one-shot HSE06": 6.94}, {"member": "2 × (NH2⁻ added on the polarisation's positive face and H⁺ added on its negative one)", "note": "The bare film that its change counts from is only metastable, 0.14 J/m² over one that has left the phase, in r²SCAN+rVV10.", "r²SCAN+rVV10": 4.75, "one-shot HSE06": 5.81}, {"member": "2 × (OH⁻ added on the polarisation's positive face and H⁺ added on its negative one)", "note": "The bare film that its change counts from is only metastable, 0.14 J/m² over one that has left the phase, in r²SCAN+rVV10.", "r²SCAN+rVV10": 4.59, "one-shot HSE06": 5.65}, {"member": "3 × (Cl⁻ added on the polarisation's positive face and H⁺ added on its negative one)", "note": "Its faces have over 11 μC/cm² of uncancelled charge. The gap of the film is closed in r²SCAN+rVV10, so electrons may have moved between its faces or into empty states. Its k-mesh is then too coarse, so its energies and the vacuum's step are unsure, and no band edge is given. The bare film that its change counts from is only metastable, 0.14 J/m² over one that has left the phase, in r²SCAN+rVV10."}, {"member": "3 × (F⁻ added on the polarisation's positive face and H⁺ added on its negative one)", "note": "Its faces have over 11 μC/cm² of uncancelled charge. The gap of the film is closed in r²SCAN+rVV10, so electrons may have moved between its faces or into empty states. Its k-mesh is then too coarse, so its energies and the vacuum's step are unsure, and no band edge is given. The bare film that its change counts from is only metastable, 0.14 J/m² over one that has left the phase, in r²SCAN+rVV10."}, {"member": "3 × (NH2⁻ added on the polarisation's positive face and H⁺ added on its negative one)", "note": "Its faces have over 11 μC/cm² of uncancelled charge. The relaxation of the film didn't fully settle, and a force of 0.03 eV/Å is left. The gap of the film is closed in r²SCAN+rVV10, so electrons may have moved between its faces or into empty states. Its k-mesh is then too coarse, so its energies and the vacuum's step are unsure, and no band edge is given. The bare film that its change counts from is only metastable, 0.14 J/m² over one that has left the phase, in r²SCAN+rVV10."}, {"member": "3 × (OH⁻ added on the polarisation's positive face and H⁺ added on its negative one)", "note": "Its faces have over 11 μC/cm² of uncancelled charge. The gap of the film is closed in r²SCAN+rVV10, so electrons may have moved between its faces or into empty states. Its k-mesh is then too coarse, so its energies and the vacuum's step are unsure, and no band edge is given. The bare film that its change counts from is only metastable, 0.14 J/m² over one that has left the phase, in r²SCAN+rVV10."}, {"member": "4 × (Cl⁻ added on the polarisation's positive face and H⁺ added on its negative one)", "note": "Its faces have over 11 μC/cm² of uncancelled charge. The bare film that its change counts from is only metastable, 0.14 J/m² over one that has left the phase, in r²SCAN+rVV10. Some of its molecules are on no cation, and its levels depend on how those are turned, so they aren't compared."}, {"member": "4 × (F⁻ added on the polarisation's positive face and H⁺ added on its negative one)", "note": "Its faces have over 11 μC/cm² of uncancelled charge. The relaxation of the film didn't fully settle, and a force of 0.02 eV/Å is left. The gap of the film is closed in r²SCAN+rVV10, so electrons may have moved between its faces or into empty states. Its k-mesh is then too coarse, so its energies and the vacuum's step are unsure, and no band edge is given. A triplet of the film lies 0.18 eV lower in r²SCAN+rVV10. The values are those without spin. The bare film that its change counts from is only metastable, 0.14 J/m² over one that has left the phase, in r²SCAN+rVV10. Some of its molecules are on no cation, and its levels depend on how those are turned, so they aren't compared."}, {"member": "4 × (NH2⁻ added on the polarisation's positive face and H⁺ added on its negative one)", "note": "Its faces have over 11 μC/cm² of uncancelled charge. The bare film that its change counts from is only metastable, 0.14 J/m² over one that has left the phase, in r²SCAN+rVV10. Some of its molecules are on no cation, and its levels depend on how those are turned, so they aren't compared."}, {"member": "4 × (OH⁻ added on the polarisation's positive face and H⁺ added on its negative one)", "note": "Its faces have over 11 μC/cm² of uncancelled charge. The gap of the film is closed in r²SCAN+rVV10, so electrons may have moved between its faces or into empty states. Its k-mesh is then too coarse, so its energies and the vacuum's step are unsure, and no band edge is given. A triplet of the film lies 0.17 eV lower in r²SCAN+rVV10. The values are those without spin. The bare film that its change counts from is only metastable, 0.14 J/m² over one that has left the phase, in r²SCAN+rVV10. Some of its molecules are on no cation, and its levels depend on how those are turned, so they aren't compared."}], "agreement": {"margin": 0.05, "one-shot HSE06 against r²SCAN+rVV10": {"on_each_member's_sign": {"agree": 4, "disagree": 0}, "on_each_pair's_order": {"agree": 6, "disagree": 0}, "mean_difference": 1.06, "mean_absolute_difference_as_percent_of_the_mean_size": 20.0, "mean_absolute_difference_in_changes_between_members_as_percent_of_their_mean_size": 0.5}}}, {"quantity": "the energy of the change from the bare film, against free HCl at 0 K, in eV for each pair of charges", "methods_and_checks": ["Single points, in VASP unless another code is named, on r²SCAN+rVV10 structures that the learned potential PET-MAD searched, at 0 K with static nuclei. One-shot HSE06 is HSE06's energy and levels on r²SCAN+rVV10's orbitals, without self-consistency. It hasn't been checked against measurements. A search with twice the effort, from another seed, found a lower form, by over 0.02 J/m², in 3 of 34 films with an ending or moved ions that keep their phase. The largest gain was 0.09 J/m², or 8% of their mean surface energy. The records give the forms so found, but a film with no such start may have missed as much."], "members": [{"member": "1 × (Cl⁻ added on the polarisation's positive face and H⁺ added on its negative one)", "note": "Its faces have over 11 μC/cm² of uncancelled charge. The gap of the film is closed in r²SCAN+rVV10, so electrons may have moved between its faces or into empty states. Its k-mesh is then too coarse, so its energies and the vacuum's step are unsure, and no band edge is given. The bare film that its change counts from is only metastable, 0.14 J/m² over one that has left the phase, in r²SCAN+rVV10.", "r²SCAN+rVV10": -4.668, "r²SCAN": -4.608, "PBEsol": -4.208, "LDA": -4.168}, {"member": "2 × (Cl⁻ added on the polarisation's positive face and H⁺ added on its negative one)", "note": "The bare film that its change counts from is only metastable, 0.14 J/m² over one that has left the phase, in r²SCAN+rVV10.", "r²SCAN+rVV10": -3.924, "r²SCAN": -3.845, "PBEsol": -3.499, "LDA": -3.437}, {"member": "3 × (Cl⁻ added on the polarisation's positive face and H⁺ added on its negative one)", "note": "Its faces have over 11 μC/cm² of uncancelled charge. The gap of the film is closed in r²SCAN+rVV10, so electrons may have moved between its faces or into empty states. Its k-mesh is then too coarse, so its energies and the vacuum's step are unsure, and no band edge is given. The bare film that its change counts from is only metastable, 0.14 J/m² over one that has left the phase, in r²SCAN+rVV10.", "r²SCAN+rVV10": -2.292, "r²SCAN": -2.171, "PBEsol": -2.021, "LDA": -2.02}, {"member": "4 × (Cl⁻ added on the polarisation's positive face and H⁺ added on its negative one)", "note": "Its faces have over 11 μC/cm² of uncancelled charge. The bare film that its change counts from is only metastable, 0.14 J/m² over one that has left the phase, in r²SCAN+rVV10. Some of its molecules are on no cation, and its levels depend on how those are turned, so they aren't compared.", "r²SCAN+rVV10": -1.634, "r²SCAN": -1.503, "PBEsol": -1.474, "LDA": -1.569}], "agreement": {"margin": 0.03, "all methods": {"on_each_member's_sign": {"agree": 4, "disagree": 0}, "on_each_pair's_order": {"agree": 6, "disagree": 0}}, "r²SCAN against r²SCAN+rVV10": {"on_each_member's_sign": {"agree": 4, "disagree": 0}, "on_each_pair's_order": {"agree": 6, "disagree": 0}, "mean_difference": 0.0978, "mean_absolute_difference_as_percent_of_the_mean_size": 3.1, "mean_absolute_difference_in_changes_between_members_as_percent_of_their_mean_size": 2.4}, "PBEsol against r²SCAN+rVV10": {"on_each_member's_sign": {"agree": 4, "disagree": 0}, "on_each_pair's_order": {"agree": 6, "disagree": 0}, "mean_difference": 0.329, "mean_absolute_difference_as_percent_of_the_mean_size": 10.5, "mean_absolute_difference_in_changes_between_members_as_percent_of_their_mean_size": 9.8}, "LDA against r²SCAN+rVV10": {"on_each_member's_sign": {"agree": 4, "disagree": 0}, "on_each_pair's_order": {"agree": 6, "disagree": 0}, "mean_difference": 0.331, "mean_absolute_difference_as_percent_of_the_mean_size": 10.6, "mean_absolute_difference_in_changes_between_members_as_percent_of_their_mean_size": 14.2}}}, {"quantity": "the mean surface stress, in N/m", "methods_and_checks": ["Single points, in VASP unless another code is named, on r²SCAN+rVV10 structures that the learned potential PET-MAD searched, at 0 K with static nuclei. One-shot HSE06 is HSE06's energy and levels on r²SCAN+rVV10's orbitals, without self-consistency. It hasn't been checked against measurements. A search with twice the effort, from another seed, found a lower form, by over 0.02 J/m², in 3 of 34 films with an ending or moved ions that keep their phase. The largest gain was 0.09 J/m², or 8% of their mean surface energy. The records give the forms so found, but a film with no such start may have missed as much."], "members": [{"member": "1 × (Cl⁻ added on the polarisation's positive face and H⁺ added on its negative one)", "note": "Its faces have over 11 μC/cm² of uncancelled charge. The gap of the film is closed in r²SCAN+rVV10, so electrons may have moved between its faces or into empty states. Its k-mesh is then too coarse, so its energies and the vacuum's step are unsure, and no band edge is given. The bare film that its change counts from is only metastable, 0.14 J/m² over one that has left the phase, in r²SCAN+rVV10."}, {"member": "1 × (F⁻ added on the polarisation's positive face and H⁺ added on its negative one)", "note": "Its faces have over 11 μC/cm² of uncancelled charge. The gap of the film is closed in r²SCAN+rVV10, so electrons may have moved between its faces or into empty states. Its k-mesh is then too coarse, so its energies and the vacuum's step are unsure, and no band edge is given. The bare film that its change counts from is only metastable, 0.14 J/m² over one that has left the phase, in r²SCAN+rVV10."}, {"member": "1 × (NH2⁻ added on the polarisation's positive face and H⁺ added on its negative one)", "note": "Its faces have over 11 μC/cm² of uncancelled charge. The gap of the film is closed in r²SCAN+rVV10, so electrons may have moved between its faces or into empty states. Its k-mesh is then too coarse, so its energies and the vacuum's step are unsure, and no band edge is given. The bare film that its change counts from is only metastable, 0.14 J/m² over one that has left the phase, in r²SCAN+rVV10."}, {"member": "1 × (OH⁻ added on the polarisation's positive face and H⁺ added on its negative one)", "note": "Its faces have over 11 μC/cm² of uncancelled charge. The gap of the film is closed in r²SCAN+rVV10, so electrons may have moved between its faces or into empty states. Its k-mesh is then too coarse, so its energies and the vacuum's step are unsure, and no band edge is given. The bare film that its change counts from is only metastable, 0.14 J/m² over one that has left the phase, in r²SCAN+rVV10."}, {"member": "1 × (O²⁻ added on the polarisation's positive face and O²⁻ taken off on its negative one)", "note": "The gap of the film is only 0.22 eV in r²SCAN+rVV10, so electrons may have moved between its faces or into empty states. Its k-mesh is then too coarse, so its energies and the vacuum's step are unsure, and no band edge is given. The bare film that its change counts from is only metastable, 0.14 J/m² over one that has left the phase, in r²SCAN+rVV10.", "r²SCAN+rVV10": 0.33}, {"member": "2 × (Cl⁻ added on the polarisation's positive face and H⁺ added on its negative one)", "note": "The bare film that its change counts from is only metastable, 0.14 J/m² over one that has left the phase, in r²SCAN+rVV10.", "r²SCAN+rVV10": 0.53}, {"member": "2 × (F⁻ added on the polarisation's positive face and H⁺ added on its negative one)", "note": "The bare film that its change counts from is only metastable, 0.14 J/m² over one that has left the phase, in r²SCAN+rVV10.", "r²SCAN+rVV10": 1.0}, {"member": "2 × (NH2⁻ added on the polarisation's positive face and H⁺ added on its negative one)", "note": "The bare film that its change counts from is only metastable, 0.14 J/m² over one that has left the phase, in r²SCAN+rVV10.", "r²SCAN+rVV10": 1.09}, {"member": "2 × (OH⁻ added on the polarisation's positive face and H⁺ added on its negative one)", "note": "The bare film that its change counts from is only metastable, 0.14 J/m² over one that has left the phase, in r²SCAN+rVV10.", "r²SCAN+rVV10": 1.09}, {"member": "3 × (Cl⁻ added on the polarisation's positive face and H⁺ added on its negative one)", "note": "Its faces have over 11 μC/cm² of uncancelled charge. The gap of the film is closed in r²SCAN+rVV10, so electrons may have moved between its faces or into empty states. Its k-mesh is then too coarse, so its energies and the vacuum's step are unsure, and no band edge is given. The bare film that its change counts from is only metastable, 0.14 J/m² over one that has left the phase, in r²SCAN+rVV10."}, {"member": "3 × (F⁻ added on the polarisation's positive face and H⁺ added on its negative one)", "note": "Its faces have over 11 μC/cm² of uncancelled charge. The gap of the film is closed in r²SCAN+rVV10, so electrons may have moved between its faces or into empty states. Its k-mesh is then too coarse, so its energies and the vacuum's step are unsure, and no band edge is given. The bare film that its change counts from is only metastable, 0.14 J/m² over one that has left the phase, in r²SCAN+rVV10."}, {"member": "3 × (NH2⁻ added on the polarisation's positive face and H⁺ added on its negative one)", "note": "Its faces have over 11 μC/cm² of uncancelled charge. The relaxation of the film didn't fully settle, and a force of 0.03 eV/Å is left. The gap of the film is closed in r²SCAN+rVV10, so electrons may have moved between its faces or into empty states. Its k-mesh is then too coarse, so its energies and the vacuum's step are unsure, and no band edge is given. The bare film that its change counts from is only metastable, 0.14 J/m² over one that has left the phase, in r²SCAN+rVV10."}, {"member": "3 × (OH⁻ added on the polarisation's positive face and H⁺ added on its negative one)", "note": "Its faces have over 11 μC/cm² of uncancelled charge. The gap of the film is closed in r²SCAN+rVV10, so electrons may have moved between its faces or into empty states. Its k-mesh is then too coarse, so its energies and the vacuum's step are unsure, and no band edge is given. The bare film that its change counts from is only metastable, 0.14 J/m² over one that has left the phase, in r²SCAN+rVV10."}, {"member": "4 × (Cl⁻ added on the polarisation's positive face and H⁺ added on its negative one)", "note": "Its faces have over 11 μC/cm² of uncancelled charge. The bare film that its change counts from is only metastable, 0.14 J/m² over one that has left the phase, in r²SCAN+rVV10. Some of its molecules are on no cation, and its levels depend on how those are turned, so they aren't compared."}, {"member": "4 × (F⁻ added on the polarisation's positive face and H⁺ added on its negative one)", "note": "Its faces have over 11 μC/cm² of uncancelled charge. The relaxation of the film didn't fully settle, and a force of 0.02 eV/Å is left. The gap of the film is closed in r²SCAN+rVV10, so electrons may have moved between its faces or into empty states. Its k-mesh is then too coarse, so its energies and the vacuum's step are unsure, and no band edge is given. A triplet of the film lies 0.18 eV lower in r²SCAN+rVV10. The values are those without spin. The bare film that its change counts from is only metastable, 0.14 J/m² over one that has left the phase, in r²SCAN+rVV10. Some of its molecules are on no cation, and its levels depend on how those are turned, so they aren't compared."}, {"member": "4 × (NH2⁻ added on the polarisation's positive face and H⁺ added on its negative one)", "note": "Its faces have over 11 μC/cm² of uncancelled charge. The bare film that its change counts from is only metastable, 0.14 J/m² over one that has left the phase, in r²SCAN+rVV10. Some of its molecules are on no cation, and its levels depend on how those are turned, so they aren't compared."}, {"member": "4 × (OH⁻ added on the polarisation's positive face and H⁺ added on its negative one)", "note": "Its faces have over 11 μC/cm² of uncancelled charge. The gap of the film is closed in r²SCAN+rVV10, so electrons may have moved between its faces or into empty states. Its k-mesh is then too coarse, so its energies and the vacuum's step are unsure, and no band edge is given. A triplet of the film lies 0.17 eV lower in r²SCAN+rVV10. The values are those without spin. The bare film that its change counts from is only metastable, 0.14 J/m² over one that has left the phase, in r²SCAN+rVV10. Some of its molecules are on no cation, and its levels depend on how those are turned, so they aren't compared."}]}, {"quantity": "the vacuum's level beside the polarisation's negative face, over that beside its positive one, in eV", "methods_and_checks": [{"for": ["1 × (Cl⁻ added on the polarisation's positive face and H⁺ added on its negative one)", "1 × (F⁻ added on the polarisation's positive face and H⁺ added on its negative one)", "1 × (NH2⁻ added on the polarisation's positive face and H⁺ added on its negative one)", "1 × (OH⁻ added on the polarisation's positive face and H⁺ added on its negative one)", "2 × (Cl⁻ added on the polarisation's positive face and H⁺ added on its negative one)", "2 × (F⁻ added on the polarisation's positive face and H⁺ added on its negative one)", "2 × (NH2⁻ added on the polarisation's positive face and H⁺ added on its negative one)", "2 × (OH⁻ added on the polarisation's positive face and H⁺ added on its negative one)", "3 × (Cl⁻ added on the polarisation's positive face and H⁺ added on its negative one)", "3 × (F⁻ added on the polarisation's positive face and H⁺ added on its negative one)", "3 × (NH2⁻ added on the polarisation's positive face and H⁺ added on its negative one)", "3 × (OH⁻ added on the polarisation's positive face and H⁺ added on its negative one)"], "about": "Single points, in VASP unless another code is named, on r²SCAN+rVV10 structures that the learned potential PET-MAD searched, at 0 K with static nuclei. One-shot HSE06 is HSE06's energy and levels on r²SCAN+rVV10's orbitals, without self-consistency. It hasn't been checked against measurements. A search with twice the effort, from another seed, found a lower form, by over 0.02 J/m², in 3 of 34 films with an ending or moved ions that keep their phase. The largest gain was 0.09 J/m², or 8% of their mean surface energy. The records give the forms so found, but a film with no such start may have missed as much. With hydrogen on the faces, the levels depend on which of several nearly tied arrangements is lowest. In 33 of our first 94 watered films with several forms, those within 0.1 eV of each other differed by over 0.5 eV in the vacuum's step, and by up to 1.9 eV, or 30% of an ionisation energy."}, {"for": ["1 × (O²⁻ added on the polarisation's positive face and O²⁻ taken off on its negative one)"], "about": "Single points, in VASP unless another code is named, on r²SCAN+rVV10 structures that the learned potential PET-MAD searched, at 0 K with static nuclei. One-shot HSE06 is HSE06's energy and levels on r²SCAN+rVV10's orbitals, without self-consistency. It hasn't been checked against measurements. A search with twice the effort, from another seed, found a lower form, by over 0.02 J/m², in 3 of 34 films with an ending or moved ions that keep their phase. The largest gain was 0.09 J/m², or 8% of their mean surface energy. The records give the forms so found, but a film with no such start may have missed as much."}], "members": [{"member": "1 × (Cl⁻ added on the polarisation's positive face and H⁺ added on its negative one)", "note": "Its faces have over 11 μC/cm² of uncancelled charge. The gap of the film is closed in r²SCAN+rVV10, so electrons may have moved between its faces or into empty states. Its k-mesh is then too coarse, so its energies and the vacuum's step are unsure, and no band edge is given. The bare film that its change counts from is only metastable, 0.14 J/m² over one that has left the phase, in r²SCAN+rVV10.", "r²SCAN+rVV10": 1.85, "r²SCAN": 1.88, "PBEsol": 1.53, "LDA": 1.59}, {"member": "1 × (F⁻ added on the polarisation's positive face and H⁺ added on its negative one)", "note": "Its faces have over 11 μC/cm² of uncancelled charge. The gap of the film is closed in r²SCAN+rVV10, so electrons may have moved between its faces or into empty states. Its k-mesh is then too coarse, so its energies and the vacuum's step are unsure, and no band edge is given. The bare film that its change counts from is only metastable, 0.14 J/m² over one that has left the phase, in r²SCAN+rVV10.", "r²SCAN+rVV10": 2.43, "r²SCAN": 2.48, "PBEsol": 2.05, "LDA": 2.05}, {"member": "1 × (NH2⁻ added on the polarisation's positive face and H⁺ added on its negative one)", "note": "Its faces have over 11 μC/cm² of uncancelled charge. The gap of the film is closed in r²SCAN+rVV10, so electrons may have moved between its faces or into empty states. Its k-mesh is then too coarse, so its energies and the vacuum's step are unsure, and no band edge is given. The bare film that its change counts from is only metastable, 0.14 J/m² over one that has left the phase, in r²SCAN+rVV10.", "r²SCAN+rVV10": 3.57, "r²SCAN": 3.62, "PBEsol": 3.28, "LDA": 3.36}, {"member": "1 × (OH⁻ added on the polarisation's positive face and H⁺ added on its negative one)", "note": "Its faces have over 11 μC/cm² of uncancelled charge. The gap of the film is closed in r²SCAN+rVV10, so electrons may have moved between its faces or into empty states. Its k-mesh is then too coarse, so its energies and the vacuum's step are unsure, and no band edge is given. The bare film that its change counts from is only metastable, 0.14 J/m² over one that has left the phase, in r²SCAN+rVV10.", "r²SCAN+rVV10": 3.75, "r²SCAN": 3.84, "PBEsol": 3.48, "LDA": 3.49}, {"member": "1 × (O²⁻ added on the polarisation's positive face and O²⁻ taken off on its negative one)", "note": "The gap of the film is only 0.22 eV in r²SCAN+rVV10, so electrons may have moved between its faces or into empty states. Its k-mesh is then too coarse, so its energies and the vacuum's step are unsure, and no band edge is given. The bare film that its change counts from is only metastable, 0.14 J/m² over one that has left the phase, in r²SCAN+rVV10.", "r²SCAN+rVV10": -0.12, "r²SCAN": -0.13, "PBEsol": 0.04, "LDA": 0.06}, {"member": "2 × (Cl⁻ added on the polarisation's positive face and H⁺ added on its negative one)", "note": "The bare film that its change counts from is only metastable, 0.14 J/m² over one that has left the phase, in r²SCAN+rVV10.", "r²SCAN+rVV10": -2.43, "r²SCAN": -2.45, "PBEsol": -2.35, "LDA": -2.33}, {"member": "2 × (F⁻ added on the polarisation's positive face and H⁺ added on its negative one)", "note": "The bare film that its change counts from is only metastable, 0.14 J/m² over one that has left the phase, in r²SCAN+rVV10.", "r²SCAN+rVV10": -2.09, "r²SCAN": -2.1, "PBEsol": -2.14, "LDA": -2.19}, {"member": "2 × (NH2⁻ added on the polarisation's positive face and H⁺ added on its negative one)", "note": "The bare film that its change counts from is only metastable, 0.14 J/m² over one that has left the phase, in r²SCAN+rVV10.", "r²SCAN+rVV10": 0.2, "r²SCAN": 0.19, "PBEsol": 0.2, "LDA": 0.25}, {"member": "2 × (OH⁻ added on the polarisation's positive face and H⁺ added on its negative one)", "note": "The bare film that its change counts from is only metastable, 0.14 J/m² over one that has left the phase, in r²SCAN+rVV10.", "r²SCAN+rVV10": 0.53, "r²SCAN": 0.53, "PBEsol": 0.44, "LDA": 0.48}, {"member": "3 × (Cl⁻ added on the polarisation's positive face and H⁺ added on its negative one)", "note": "Its faces have over 11 μC/cm² of uncancelled charge. The gap of the film is closed in r²SCAN+rVV10, so electrons may have moved between its faces or into empty states. Its k-mesh is then too coarse, so its energies and the vacuum's step are unsure, and no band edge is given. The bare film that its change counts from is only metastable, 0.14 J/m² over one that has left the phase, in r²SCAN+rVV10.", "r²SCAN+rVV10": -5.87, "r²SCAN": -5.99, "PBEsol": -5.54, "LDA": -5.38}, {"member": "3 × (F⁻ added on the polarisation's positive face and H⁺ added on its negative one)", "note": "Its faces have over 11 μC/cm² of uncancelled charge. The gap of the film is closed in r²SCAN+rVV10, so electrons may have moved between its faces or into empty states. Its k-mesh is then too coarse, so its energies and the vacuum's step are unsure, and no band edge is given. The bare film that its change counts from is only metastable, 0.14 J/m² over one that has left the phase, in r²SCAN+rVV10.", "r²SCAN+rVV10": -5.78, "r²SCAN": -5.94, "PBEsol": -5.55, "LDA": -5.57}, {"member": "3 × (NH2⁻ added on the polarisation's positive face and H⁺ added on its negative one)", "note": "Its faces have over 11 μC/cm² of uncancelled charge. The relaxation of the film didn't fully settle, and a force of 0.03 eV/Å is left. The gap of the film is closed in r²SCAN+rVV10, so electrons may have moved between its faces or into empty states. Its k-mesh is then too coarse, so its energies and the vacuum's step are unsure, and no band edge is given. The bare film that its change counts from is only metastable, 0.14 J/m² over one that has left the phase, in r²SCAN+rVV10.", "r²SCAN+rVV10": -2.47, "r²SCAN": -2.57, "PBEsol": -2.35, "LDA": -2.18}, {"member": "3 × (OH⁻ added on the polarisation's positive face and H⁺ added on its negative one)", "note": "Its faces have over 11 μC/cm² of uncancelled charge. The gap of the film is closed in r²SCAN+rVV10, so electrons may have moved between its faces or into empty states. Its k-mesh is then too coarse, so its energies and the vacuum's step are unsure, and no band edge is given. The bare film that its change counts from is only metastable, 0.14 J/m² over one that has left the phase, in r²SCAN+rVV10.", "r²SCAN+rVV10": -2.04, "r²SCAN": -2.24, "PBEsol": -2.07, "LDA": -1.91}], "agreement": {"margin": 0.05, "all methods": {"on_each_member's_sign": {"agree": 12, "disagree": 1}, "on_each_pair's_order": {"agree": 74, "disagree": 3, "too_close_to_tell": 1}}, "r²SCAN against r²SCAN+rVV10": {"on_each_member's_sign": {"agree": 13, "disagree": 0}, "on_each_pair's_order": {"agree": 75, "disagree": 0, "too_close_to_tell": 3}, "mean_difference": -0.0315, "mean_absolute_difference_as_percent_of_the_mean_size": 2.6, "mean_absolute_difference_in_changes_between_members_as_percent_of_their_mean_size": 2.7}, "PBEsol against r²SCAN+rVV10": {"on_each_member's_sign": {"agree": 12, "disagree": 0, "too_close_to_tell": 1}, "on_each_pair's_order": {"agree": 75, "disagree": 0, "too_close_to_tell": 3}, "mean_difference": -0.0392, "mean_absolute_difference_as_percent_of_the_mean_size": 7.1, "mean_absolute_difference_in_changes_between_members_as_percent_of_their_mean_size": 7.2}, "LDA against r²SCAN+rVV10": {"on_each_member's_sign": {"agree": 12, "disagree": 1}, "on_each_pair's_order": {"agree": 74, "disagree": 1, "too_close_to_tell": 3}, "mean_difference": 0.0146, "mean_absolute_difference_as_percent_of_the_mean_size": 8.2, "mean_absolute_difference_in_changes_between_members_as_percent_of_their_mean_size": 8.1}}}, {"quantity": "the polar shift in the film's middle, as a percentage of the crystal's", "methods_and_checks": [{"for": ["1 × (Cl⁻ added on the polarisation's positive face and H⁺ added on its negative one)", "1 × (F⁻ added on the polarisation's positive face and H⁺ added on its negative one)", "1 × (NH2⁻ added on the polarisation's positive face and H⁺ added on its negative one)", "1 × (OH⁻ added on the polarisation's positive face and H⁺ added on its negative one)", "2 × (Cl⁻ added on the polarisation's positive face and H⁺ added on its negative one)", "2 × (F⁻ added on the polarisation's positive face and H⁺ added on its negative one)", "2 × (NH2⁻ added on the polarisation's positive face and H⁺ added on its negative one)", "2 × (OH⁻ added on the polarisation's positive face and H⁺ added on its negative one)", "3 × (Cl⁻ added on the polarisation's positive face and H⁺ added on its negative one)", "3 × (F⁻ added on the polarisation's positive face and H⁺ added on its negative one)", "3 × (NH2⁻ added on the polarisation's positive face and H⁺ added on its negative one)", "3 × (OH⁻ added on the polarisation's positive face and H⁺ added on its negative one)", "4 × (Cl⁻ added on the polarisation's positive face and H⁺ added on its negative one)", "4 × (F⁻ added on the polarisation's positive face and H⁺ added on its negative one)", "4 × (NH2⁻ added on the polarisation's positive face and H⁺ added on its negative one)", "4 × (OH⁻ added on the polarisation's positive face and H⁺ added on its negative one)"], "about": "Single points, in VASP unless another code is named, on r²SCAN+rVV10 structures that the learned potential PET-MAD searched, at 0 K with static nuclei. One-shot HSE06 is HSE06's energy and levels on r²SCAN+rVV10's orbitals, without self-consistency. It hasn't been checked against measurements. A search with twice the effort, from another seed, found a lower form, by over 0.02 J/m², in 3 of 34 films with an ending or moved ions that keep their phase. The largest gain was 0.09 J/m², or 8% of their mean surface energy. The records give the forms so found, but a film with no such start may have missed as much. With hydrogen on the faces, the levels depend on which of several nearly tied arrangements is lowest. In 33 of our first 94 watered films with several forms, those within 0.1 eV of each other differed by over 0.5 eV in the vacuum's step, and by up to 1.9 eV, or 30% of an ionisation energy."}, {"for": ["1 × (O²⁻ added on the polarisation's positive face and O²⁻ taken off on its negative one)"], "about": "Single points, in VASP unless another code is named, on r²SCAN+rVV10 structures that the learned potential PET-MAD searched, at 0 K with static nuclei. One-shot HSE06 is HSE06's energy and levels on r²SCAN+rVV10's orbitals, without self-consistency. It hasn't been checked against measurements. A search with twice the effort, from another seed, found a lower form, by over 0.02 J/m², in 3 of 34 films with an ending or moved ions that keep their phase. The largest gain was 0.09 J/m², or 8% of their mean surface energy. The records give the forms so found, but a film with no such start may have missed as much."}], "members": [{"member": "1 × (Cl⁻ added on the polarisation's positive face and H⁺ added on its negative one)", "note": "Its faces have over 11 μC/cm² of uncancelled charge. The gap of the film is closed in r²SCAN+rVV10, so electrons may have moved between its faces or into empty states. Its k-mesh is then too coarse, so its energies and the vacuum's step are unsure, and no band edge is given. The bare film that its change counts from is only metastable, 0.14 J/m² over one that has left the phase, in r²SCAN+rVV10.", "r²SCAN+rVV10": 74.0}, {"member": "1 × (F⁻ added on the polarisation's positive face and H⁺ added on its negative one)", "note": "Its faces have over 11 μC/cm² of uncancelled charge. The gap of the film is closed in r²SCAN+rVV10, so electrons may have moved between its faces or into empty states. Its k-mesh is then too coarse, so its energies and the vacuum's step are unsure, and no band edge is given. The bare film that its change counts from is only metastable, 0.14 J/m² over one that has left the phase, in r²SCAN+rVV10.", "r²SCAN+rVV10": 74.0}, {"member": "1 × (NH2⁻ added on the polarisation's positive face and H⁺ added on its negative one)", "note": "Its faces have over 11 μC/cm² of uncancelled charge. The gap of the film is closed in r²SCAN+rVV10, so electrons may have moved between its faces or into empty states. Its k-mesh is then too coarse, so its energies and the vacuum's step are unsure, and no band edge is given. The bare film that its change counts from is only metastable, 0.14 J/m² over one that has left the phase, in r²SCAN+rVV10.", "r²SCAN+rVV10": 74.0}, {"member": "1 × (OH⁻ added on the polarisation's positive face and H⁺ added on its negative one)", "note": "Its faces have over 11 μC/cm² of uncancelled charge. The gap of the film is closed in r²SCAN+rVV10, so electrons may have moved between its faces or into empty states. Its k-mesh is then too coarse, so its energies and the vacuum's step are unsure, and no band edge is given. The bare film that its change counts from is only metastable, 0.14 J/m² over one that has left the phase, in r²SCAN+rVV10.", "r²SCAN+rVV10": 76.0}, {"member": "1 × (O²⁻ added on the polarisation's positive face and O²⁻ taken off on its negative one)", "note": "The gap of the film is only 0.22 eV in r²SCAN+rVV10, so electrons may have moved between its faces or into empty states. Its k-mesh is then too coarse, so its energies and the vacuum's step are unsure, and no band edge is given. The bare film that its change counts from is only metastable, 0.14 J/m² over one that has left the phase, in r²SCAN+rVV10.", "r²SCAN+rVV10": 103.0}, {"member": "2 × (Cl⁻ added on the polarisation's positive face and H⁺ added on its negative one)", "note": "The bare film that its change counts from is only metastable, 0.14 J/m² over one that has left the phase, in r²SCAN+rVV10.", "r²SCAN+rVV10": 103.0}, {"member": "2 × (F⁻ added on the polarisation's positive face and H⁺ added on its negative one)", "note": "The bare film that its change counts from is only metastable, 0.14 J/m² over one that has left the phase, in r²SCAN+rVV10.", "r²SCAN+rVV10": 103.0}, {"member": "2 × (NH2⁻ added on the polarisation's positive face and H⁺ added on its negative one)", "note": "The bare film that its change counts from is only metastable, 0.14 J/m² over one that has left the phase, in r²SCAN+rVV10.", "r²SCAN+rVV10": 103.0}, {"member": "2 × (OH⁻ added on the polarisation's positive face and H⁺ added on its negative one)", "note": "The bare film that its change counts from is only metastable, 0.14 J/m² over one that has left the phase, in r²SCAN+rVV10.", "r²SCAN+rVV10": 103.0}, {"member": "3 × (Cl⁻ added on the polarisation's positive face and H⁺ added on its negative one)", "note": "Its faces have over 11 μC/cm² of uncancelled charge. The gap of the film is closed in r²SCAN+rVV10, so electrons may have moved between its faces or into empty states. Its k-mesh is then too coarse, so its energies and the vacuum's step are unsure, and no band edge is given. The bare film that its change counts from is only metastable, 0.14 J/m² over one that has left the phase, in r²SCAN+rVV10.", "r²SCAN+rVV10": 117.0}, {"member": "3 × (F⁻ added on the polarisation's positive face and H⁺ added on its negative one)", "note": "Its faces have over 11 μC/cm² of uncancelled charge. The gap of the film is closed in r²SCAN+rVV10, so electrons may have moved between its faces or into empty states. Its k-mesh is then too coarse, so its energies and the vacuum's step are unsure, and no band edge is given. The bare film that its change counts from is only metastable, 0.14 J/m² over one that has left the phase, in r²SCAN+rVV10.", "r²SCAN+rVV10": 117.0}, {"member": "3 × (NH2⁻ added on the polarisation's positive face and H⁺ added on its negative one)", "note": "Its faces have over 11 μC/cm² of uncancelled charge. The relaxation of the film didn't fully settle, and a force of 0.03 eV/Å is left. The gap of the film is closed in r²SCAN+rVV10, so electrons may have moved between its faces or into empty states. Its k-mesh is then too coarse, so its energies and the vacuum's step are unsure, and no band edge is given. The bare film that its change counts from is only metastable, 0.14 J/m² over one that has left the phase, in r²SCAN+rVV10.", "r²SCAN+rVV10": 116.0}, {"member": "3 × (OH⁻ added on the polarisation's positive face and H⁺ added on its negative one)", "note": "Its faces have over 11 μC/cm² of uncancelled charge. The gap of the film is closed in r²SCAN+rVV10, so electrons may have moved between its faces or into empty states. Its k-mesh is then too coarse, so its energies and the vacuum's step are unsure, and no band edge is given. The bare film that its change counts from is only metastable, 0.14 J/m² over one that has left the phase, in r²SCAN+rVV10.", "r²SCAN+rVV10": 117.0}, {"member": "4 × (Cl⁻ added on the polarisation's positive face and H⁺ added on its negative one)", "note": "Its faces have over 11 μC/cm² of uncancelled charge. The bare film that its change counts from is only metastable, 0.14 J/m² over one that has left the phase, in r²SCAN+rVV10. Some of its molecules are on no cation, and its levels depend on how those are turned, so they aren't compared.", "r²SCAN+rVV10": 103.0}, {"member": "4 × (F⁻ added on the polarisation's positive face and H⁺ added on its negative one)", "note": "Its faces have over 11 μC/cm² of uncancelled charge. The relaxation of the film didn't fully settle, and a force of 0.02 eV/Å is left. The gap of the film is closed in r²SCAN+rVV10, so electrons may have moved between its faces or into empty states. Its k-mesh is then too coarse, so its energies and the vacuum's step are unsure, and no band edge is given. A triplet of the film lies 0.18 eV lower in r²SCAN+rVV10. The values are those without spin. The bare film that its change counts from is only metastable, 0.14 J/m² over one that has left the phase, in r²SCAN+rVV10. Some of its molecules are on no cation, and its levels depend on how those are turned, so they aren't compared.", "r²SCAN+rVV10": 104.0}, {"member": "4 × (NH2⁻ added on the polarisation's positive face and H⁺ added on its negative one)", "note": "Its faces have over 11 μC/cm² of uncancelled charge. The bare film that its change counts from is only metastable, 0.14 J/m² over one that has left the phase, in r²SCAN+rVV10. Some of its molecules are on no cation, and its levels depend on how those are turned, so they aren't compared.", "r²SCAN+rVV10": 103.0}, {"member": "4 × (OH⁻ added on the polarisation's positive face and H⁺ added on its negative one)", "note": "Its faces have over 11 μC/cm² of uncancelled charge. The gap of the film is closed in r²SCAN+rVV10, so electrons may have moved between its faces or into empty states. Its k-mesh is then too coarse, so its energies and the vacuum's step are unsure, and no band edge is given. A triplet of the film lies 0.17 eV lower in r²SCAN+rVV10. The values are those without spin. The bare film that its change counts from is only metastable, 0.14 J/m² over one that has left the phase, in r²SCAN+rVV10. Some of its molecules are on no cation, and its levels depend on how those are turned, so they aren't compared.", "r²SCAN+rVV10": 104.0}]}, {"quantity": "the film's energy over the compound's usual crystal, against free HF at 0 K, in meV per cation", "methods_and_checks": ["Single points, in VASP unless another code is named, on r²SCAN+rVV10 structures that the learned potential PET-MAD searched, at 0 K with static nuclei. One-shot HSE06 is HSE06's energy and levels on r²SCAN+rVV10's orbitals, without self-consistency. It hasn't been checked against measurements. A search with twice the effort, from another seed, found a lower form, by over 0.02 J/m², in 3 of 34 films with an ending or moved ions that keep their phase. The largest gain was 0.09 J/m², or 8% of their mean surface energy. The records give the forms so found, but a film with no such start may have missed as much."], "members": [{"member": "1 × (F⁻ added on the polarisation's positive face and H⁺ added on its negative one)", "note": "Its faces have over 11 μC/cm² of uncancelled charge. The gap of the film is closed in r²SCAN+rVV10, so electrons may have moved between its faces or into empty states. Its k-mesh is then too coarse, so its energies and the vacuum's step are unsure, and no band edge is given. The bare film that its change counts from is only metastable, 0.14 J/m² over one that has left the phase, in r²SCAN+rVV10.", "r²SCAN+rVV10": 206.6, "r²SCAN": 180.2, "PBEsol": 162.9, "LDA": 165.9}, {"member": "2 × (F⁻ added on the polarisation's positive face and H⁺ added on its negative one)", "note": "The bare film that its change counts from is only metastable, 0.14 J/m² over one that has left the phase, in r²SCAN+rVV10.", "r²SCAN+rVV10": 85.6, "r²SCAN": 59.6, "PBEsol": 61.1, "LDA": 69.6, "one-shot HSE06": 50.4}, {"member": "3 × (F⁻ added on the polarisation's positive face and H⁺ added on its negative one)", "note": "Its faces have over 11 μC/cm² of uncancelled charge. The gap of the film is closed in r²SCAN+rVV10, so electrons may have moved between its faces or into empty states. Its k-mesh is then too coarse, so its energies and the vacuum's step are unsure, and no band edge is given. The bare film that its change counts from is only metastable, 0.14 J/m² over one that has left the phase, in r²SCAN+rVV10.", "r²SCAN+rVV10": 131.1, "r²SCAN": 109.4, "PBEsol": 108.0, "LDA": 113.4}, {"member": "4 × (F⁻ added on the polarisation's positive face and H⁺ added on its negative one)", "note": "Its faces have over 11 μC/cm² of uncancelled charge. The relaxation of the film didn't fully settle, and a force of 0.02 eV/Å is left. The gap of the film is closed in r²SCAN+rVV10, so electrons may have moved between its faces or into empty states. Its k-mesh is then too coarse, so its energies and the vacuum's step are unsure, and no band edge is given. A triplet of the film lies 0.18 eV lower in r²SCAN+rVV10. The values are those without spin. The bare film that its change counts from is only metastable, 0.14 J/m² over one that has left the phase, in r²SCAN+rVV10. Some of its molecules are on no cation, and its levels depend on how those are turned, so they aren't compared.", "r²SCAN+rVV10": 191.0, "r²SCAN": 172.8, "PBEsol": 168.0, "LDA": 169.5}], "agreement": {"margin": 3.0, "all methods": {"on_each_member's_sign": {"agree": 4, "disagree": 0}, "on_each_pair's_order": {"agree": 5, "disagree": 1}}, "r²SCAN against r²SCAN+rVV10": {"on_each_member's_sign": {"agree": 4, "disagree": 0}, "on_each_pair's_order": {"agree": 6, "disagree": 0}, "mean_difference": -23.1, "mean_absolute_difference_as_percent_of_the_mean_size": 15.0, "mean_absolute_difference_in_changes_between_members_as_percent_of_their_mean_size": 6.8}, "PBEsol against r²SCAN+rVV10": {"on_each_member's_sign": {"agree": 4, "disagree": 0}, "on_each_pair's_order": {"agree": 5, "disagree": 1}, "mean_difference": -28.6, "mean_absolute_difference_as_percent_of_the_mean_size": 18.6, "mean_absolute_difference_in_changes_between_members_as_percent_of_their_mean_size": 15.0}, "LDA against r²SCAN+rVV10": {"on_each_member's_sign": {"agree": 4, "disagree": 0}, "on_each_pair's_order": {"agree": 5, "disagree": 1}, "mean_difference": -24.0, "mean_absolute_difference_as_percent_of_the_mean_size": 15.6, "mean_absolute_difference_in_changes_between_members_as_percent_of_their_mean_size": 18.4}}}, {"quantity": "the energy of the change from the bare film, against free HF at 0 K, in eV for each pair of charges", "methods_and_checks": ["Single points, in VASP unless another code is named, on r²SCAN+rVV10 structures that the learned potential PET-MAD searched, at 0 K with static nuclei. One-shot HSE06 is HSE06's energy and levels on r²SCAN+rVV10's orbitals, without self-consistency. It hasn't been checked against measurements. A search with twice the effort, from another seed, found a lower form, by over 0.02 J/m², in 3 of 34 films with an ending or moved ions that keep their phase. The largest gain was 0.09 J/m², or 8% of their mean surface energy. The records give the forms so found, but a film with no such start may have missed as much."], "members": [{"member": "1 × (F⁻ added on the polarisation's positive face and H⁺ added on its negative one)", "note": "Its faces have over 11 μC/cm² of uncancelled charge. The gap of the film is closed in r²SCAN+rVV10, so electrons may have moved between its faces or into empty states. Its k-mesh is then too coarse, so its energies and the vacuum's step are unsure, and no band edge is given. The bare film that its change counts from is only metastable, 0.14 J/m² over one that has left the phase, in r²SCAN+rVV10.", "r²SCAN+rVV10": -4.03, "r²SCAN": -4.03, "PBEsol": -3.565, "LDA": -3.522}, {"member": "2 × (F⁻ added on the polarisation's positive face and H⁺ added on its negative one)", "note": "The bare film that its change counts from is only metastable, 0.14 J/m² over one that has left the phase, in r²SCAN+rVV10.", "r²SCAN+rVV10": -3.467, "r²SCAN": -3.462, "PBEsol": -3.004, "LDA": -2.917}, {"member": "3 × (F⁻ added on the polarisation's positive face and H⁺ added on its negative one)", "note": "Its faces have over 11 μC/cm² of uncancelled charge. The gap of the film is closed in r²SCAN+rVV10, so electrons may have moved between its faces or into empty states. Its k-mesh is then too coarse, so its energies and the vacuum's step are unsure, and no band edge is given. The bare film that its change counts from is only metastable, 0.14 J/m² over one that has left the phase, in r²SCAN+rVV10.", "r²SCAN+rVV10": -1.948, "r²SCAN": -1.909, "PBEsol": -1.627, "LDA": -1.594}, {"member": "4 × (F⁻ added on the polarisation's positive face and H⁺ added on its negative one)", "note": "Its faces have over 11 μC/cm² of uncancelled charge. The relaxation of the film didn't fully settle, and a force of 0.02 eV/Å is left. The gap of the film is closed in r²SCAN+rVV10, so electrons may have moved between its faces or into empty states. Its k-mesh is then too coarse, so its energies and the vacuum's step are unsure, and no band edge is given. A triplet of the film lies 0.18 eV lower in r²SCAN+rVV10. The values are those without spin. The bare film that its change counts from is only metastable, 0.14 J/m² over one that has left the phase, in r²SCAN+rVV10. Some of its molecules are on no cation, and its levels depend on how those are turned, so they aren't compared.", "r²SCAN+rVV10": -1.102, "r²SCAN": -1.052, "PBEsol": -0.86, "LDA": -0.859}], "agreement": {"margin": 0.03, "all methods": {"on_each_member's_sign": {"agree": 4, "disagree": 0}, "on_each_pair's_order": {"agree": 6, "disagree": 0}}, "r²SCAN against r²SCAN+rVV10": {"on_each_member's_sign": {"agree": 4, "disagree": 0}, "on_each_pair's_order": {"agree": 6, "disagree": 0}, "mean_difference": 0.0235, "mean_absolute_difference_as_percent_of_the_mean_size": 0.9, "mean_absolute_difference_in_changes_between_members_as_percent_of_their_mean_size": 1.8}, "PBEsol against r²SCAN+rVV10": {"on_each_member's_sign": {"agree": 4, "disagree": 0}, "on_each_pair's_order": {"agree": 6, "disagree": 0}, "mean_difference": 0.373, "mean_absolute_difference_as_percent_of_the_mean_size": 14.1, "mean_absolute_difference_in_changes_between_members_as_percent_of_their_mean_size": 7.9}, "LDA against r²SCAN+rVV10": {"on_each_member's_sign": {"agree": 4, "disagree": 0}, "on_each_pair's_order": {"agree": 6, "disagree": 0}, "mean_difference": 0.414, "mean_absolute_difference_as_percent_of_the_mean_size": 15.7, "mean_absolute_difference_in_changes_between_members_as_percent_of_their_mean_size": 10.4}}}, {"quantity": "the film's energy over the compound's usual crystal, against free NH3 at 0 K, in meV per cation", "methods_and_checks": ["Single points, in VASP unless another code is named, on r²SCAN+rVV10 structures that the learned potential PET-MAD searched, at 0 K with static nuclei. One-shot HSE06 is HSE06's energy and levels on r²SCAN+rVV10's orbitals, without self-consistency. It hasn't been checked against measurements. A search with twice the effort, from another seed, found a lower form, by over 0.02 J/m², in 3 of 34 films with an ending or moved ions that keep their phase. The largest gain was 0.09 J/m², or 8% of their mean surface energy. The records give the forms so found, but a film with no such start may have missed as much."], "members": [{"member": "1 × (NH2⁻ added on the polarisation's positive face and H⁺ added on its negative one)", "note": "Its faces have over 11 μC/cm² of uncancelled charge. The gap of the film is closed in r²SCAN+rVV10, so electrons may have moved between its faces or into empty states. Its k-mesh is then too coarse, so its energies and the vacuum's step are unsure, and no band edge is given. The bare film that its change counts from is only metastable, 0.14 J/m² over one that has left the phase, in r²SCAN+rVV10.", "r²SCAN+rVV10": 231.9, "r²SCAN": 207.5, "PBEsol": 182.0, "LDA": 184.1}, {"member": "2 × (NH2⁻ added on the polarisation's positive face and H⁺ added on its negative one)", "note": "The bare film that its change counts from is only metastable, 0.14 J/m² over one that has left the phase, in r²SCAN+rVV10.", "r²SCAN+rVV10": 143.8, "r²SCAN": 122.6, "PBEsol": 107.4, "LDA": 111.9, "one-shot HSE06": 111.4}, {"member": "3 × (NH2⁻ added on the polarisation's positive face and H⁺ added on its negative one)", "note": "Its faces have over 11 μC/cm² of uncancelled charge. The relaxation of the film didn't fully settle, and a force of 0.03 eV/Å is left. The gap of the film is closed in r²SCAN+rVV10, so electrons may have moved between its faces or into empty states. Its k-mesh is then too coarse, so its energies and the vacuum's step are unsure, and no band edge is given. The bare film that its change counts from is only metastable, 0.14 J/m² over one that has left the phase, in r²SCAN+rVV10.", "r²SCAN+rVV10": 214.8, "r²SCAN": 200.8, "PBEsol": 173.7, "LDA": 172.0}, {"member": "4 × (NH2⁻ added on the polarisation's positive face and H⁺ added on its negative one)", "note": "Its faces have over 11 μC/cm² of uncancelled charge. The bare film that its change counts from is only metastable, 0.14 J/m² over one that has left the phase, in r²SCAN+rVV10. Some of its molecules are on no cation, and its levels depend on how those are turned, so they aren't compared.", "r²SCAN+rVV10": 212.9, "r²SCAN": 203.6, "PBEsol": 157.7, "LDA": 140.0, "one-shot HSE06": 198.3}], "agreement": {"margin": 3.0, "all methods": {"on_each_member's_sign": {"agree": 4, "disagree": 0}, "on_each_pair's_order": {"agree": 5, "disagree": 0, "too_close_to_tell": 1}}, "r²SCAN against r²SCAN+rVV10": {"on_each_member's_sign": {"agree": 4, "disagree": 0}, "on_each_pair's_order": {"agree": 5, "disagree": 0, "too_close_to_tell": 1}, "mean_difference": -17.2, "mean_absolute_difference_as_percent_of_the_mean_size": 8.6, "mean_absolute_difference_in_changes_between_members_as_percent_of_their_mean_size": 19.7}, "PBEsol against r²SCAN+rVV10": {"on_each_member's_sign": {"agree": 4, "disagree": 0}, "on_each_pair's_order": {"agree": 5, "disagree": 0, "too_close_to_tell": 1}, "mean_difference": -45.7, "mean_absolute_difference_as_percent_of_the_mean_size": 22.7, "mean_absolute_difference_in_changes_between_members_as_percent_of_their_mean_size": 24.5}, "LDA against r²SCAN+rVV10": {"on_each_member's_sign": {"agree": 4, "disagree": 0}, "on_each_pair's_order": {"agree": 5, "disagree": 0, "too_close_to_tell": 1}, "mean_difference": -48.9, "mean_absolute_difference_as_percent_of_the_mean_size": 24.3, "mean_absolute_difference_in_changes_between_members_as_percent_of_their_mean_size": 48.1}, "one-shot HSE06 against r²SCAN+rVV10": {"on_each_member's_sign": {"agree": 2, "disagree": 0}, "on_each_pair's_order": {"agree": 1, "disagree": 0}, "mean_difference": -23.5, "mean_absolute_difference_as_percent_of_the_mean_size": 13.2, "mean_absolute_difference_in_changes_between_members_as_percent_of_their_mean_size": 25.8}}}, {"quantity": "the energy of the change from the bare film, against free NH3 at 0 K, in eV for each pair of charges", "methods_and_checks": ["Single points, in VASP unless another code is named, on r²SCAN+rVV10 structures that the learned potential PET-MAD searched, at 0 K with static nuclei. One-shot HSE06 is HSE06's energy and levels on r²SCAN+rVV10's orbitals, without self-consistency. It hasn't been checked against measurements. A search with twice the effort, from another seed, found a lower form, by over 0.02 J/m², in 3 of 34 films with an ending or moved ions that keep their phase. The largest gain was 0.09 J/m², or 8% of their mean surface energy. The records give the forms so found, but a film with no such start may have missed as much."], "members": [{"member": "1 × (NH2⁻ added on the polarisation's positive face and H⁺ added on its negative one)", "note": "Its faces have over 11 μC/cm² of uncancelled charge. The gap of the film is closed in r²SCAN+rVV10, so electrons may have moved between its faces or into empty states. Its k-mesh is then too coarse, so its energies and the vacuum's step are unsure, and no band edge is given. The bare film that its change counts from is only metastable, 0.14 J/m² over one that has left the phase, in r²SCAN+rVV10.", "r²SCAN+rVV10": -3.425, "r²SCAN": -3.375, "PBEsol": -3.106, "LDA": -3.087}, {"member": "2 × (NH2⁻ added on the polarisation's positive face and H⁺ added on its negative one)", "note": "The bare film that its change counts from is only metastable, 0.14 J/m² over one that has left the phase, in r²SCAN+rVV10.", "r²SCAN+rVV10": -2.769, "r²SCAN": -2.706, "PBEsol": -2.448, "LDA": -2.41}, {"member": "3 × (NH2⁻ added on the polarisation's positive face and H⁺ added on its negative one)", "note": "Its faces have over 11 μC/cm² of uncancelled charge. The relaxation of the film didn't fully settle, and a force of 0.03 eV/Å is left. The gap of the film is closed in r²SCAN+rVV10, so electrons may have moved between its faces or into empty states. Its k-mesh is then too coarse, so its energies and the vacuum's step are unsure, and no band edge is given. The bare film that its change counts from is only metastable, 0.14 J/m² over one that has left the phase, in r²SCAN+rVV10.", "r²SCAN+rVV10": -1.278, "r²SCAN": -1.178, "PBEsol": -1.102, "LDA": -1.125}, {"member": "4 × (NH2⁻ added on the polarisation's positive face and H⁺ added on its negative one)", "note": "Its faces have over 11 μC/cm² of uncancelled charge. The bare film that its change counts from is only metastable, 0.14 J/m² over one that has left the phase, in r²SCAN+rVV10. Some of its molecules are on no cation, and its levels depend on how those are turned, so they aren't compared.", "r²SCAN+rVV10": -0.97, "r²SCAN": -0.867, "PBEsol": -0.922, "LDA": -1.036}], "agreement": {"margin": 0.03, "all methods": {"on_each_member's_sign": {"agree": 4, "disagree": 0}, "on_each_pair's_order": {"agree": 6, "disagree": 0}}, "r²SCAN against r²SCAN+rVV10": {"on_each_member's_sign": {"agree": 4, "disagree": 0}, "on_each_pair's_order": {"agree": 6, "disagree": 0}, "mean_difference": 0.079, "mean_absolute_difference_as_percent_of_the_mean_size": 3.7, "mean_absolute_difference_in_changes_between_members_as_percent_of_their_mean_size": 2.2}, "PBEsol against r²SCAN+rVV10": {"on_each_member's_sign": {"agree": 4, "disagree": 0}, "on_each_pair's_order": {"agree": 6, "disagree": 0}, "mean_difference": 0.216, "mean_absolute_difference_as_percent_of_the_mean_size": 10.2, "mean_absolute_difference_in_changes_between_members_as_percent_of_their_mean_size": 10.9}, "LDA against r²SCAN+rVV10": {"on_each_member's_sign": {"agree": 4, "disagree": 0}, "on_each_pair's_order": {"agree": 6, "disagree": 0}, "mean_difference": 0.196, "mean_absolute_difference_as_percent_of_the_mean_size": 10.9, "mean_absolute_difference_in_changes_between_members_as_percent_of_their_mean_size": 16.5}}}, {"quantity": "the film's energy over the compound's usual crystal, against free H2O at 0 K, in meV per cation", "methods_and_checks": ["Single points, in VASP unless another code is named, on r²SCAN+rVV10 structures that the learned potential PET-MAD searched, at 0 K with static nuclei. One-shot HSE06 is HSE06's energy and levels on r²SCAN+rVV10's orbitals, without self-consistency. It hasn't been checked against measurements. A search with twice the effort, from another seed, found a lower form, by over 0.02 J/m², in 3 of 34 films with an ending or moved ions that keep their phase. The largest gain was 0.09 J/m², or 8% of their mean surface energy. The records give the forms so found, but a film with no such start may have missed as much."], "members": [{"member": "1 × (OH⁻ added on the polarisation's positive face and H⁺ added on its negative one)", "note": "Its faces have over 11 μC/cm² of uncancelled charge. The gap of the film is closed in r²SCAN+rVV10, so electrons may have moved between its faces or into empty states. Its k-mesh is then too coarse, so its energies and the vacuum's step are unsure, and no band edge is given. The bare film that its change counts from is only metastable, 0.14 J/m² over one that has left the phase, in r²SCAN+rVV10.", "r²SCAN+rVV10": 223.1, "r²SCAN": 197.8, "PBEsol": 176.8, "LDA": 179.3}, {"member": "2 × (OH⁻ added on the polarisation's positive face and H⁺ added on its negative one)", "note": "The bare film that its change counts from is only metastable, 0.14 J/m² over one that has left the phase, in r²SCAN+rVV10.", "r²SCAN+rVV10": 115.6, "r²SCAN": 92.2, "PBEsol": 86.9, "LDA": 92.3, "one-shot HSE06": 83.6}, {"member": "3 × (OH⁻ added on the polarisation's positive face and H⁺ added on its negative one)", "note": "Its faces have over 11 μC/cm² of uncancelled charge. The gap of the film is closed in r²SCAN+rVV10, so electrons may have moved between its faces or into empty states. Its k-mesh is then too coarse, so its energies and the vacuum's step are unsure, and no band edge is given. The bare film that its change counts from is only metastable, 0.14 J/m² over one that has left the phase, in r²SCAN+rVV10.", "r²SCAN+rVV10": 169.9, "r²SCAN": 152.5, "PBEsol": 140.9, "LDA": 141.4}, {"member": "4 × (OH⁻ added on the polarisation's positive face and H⁺ added on its negative one)", "note": "Its faces have over 11 μC/cm² of uncancelled charge. The gap of the film is closed in r²SCAN+rVV10, so electrons may have moved between its faces or into empty states. Its k-mesh is then too coarse, so its energies and the vacuum's step are unsure, and no band edge is given. A triplet of the film lies 0.17 eV lower in r²SCAN+rVV10. The values are those without spin. The bare film that its change counts from is only metastable, 0.14 J/m² over one that has left the phase, in r²SCAN+rVV10. Some of its molecules are on no cation, and its levels depend on how those are turned, so they aren't compared.", "r²SCAN+rVV10": 232.0, "r²SCAN": 220.3, "PBEsol": 202.3, "LDA": 195.3}], "agreement": {"margin": 3.0, "all methods": {"on_each_member's_sign": {"agree": 4, "disagree": 0}, "on_each_pair's_order": {"agree": 6, "disagree": 0}}, "r²SCAN against r²SCAN+rVV10": {"on_each_member's_sign": {"agree": 4, "disagree": 0}, "on_each_pair's_order": {"agree": 6, "disagree": 0}, "mean_difference": -19.4, "mean_absolute_difference_as_percent_of_the_mean_size": 10.5, "mean_absolute_difference_in_changes_between_members_as_percent_of_their_mean_size": 11.6}, "PBEsol against r²SCAN+rVV10": {"on_each_member's_sign": {"agree": 4, "disagree": 0}, "on_each_pair's_order": {"agree": 6, "disagree": 0}, "mean_difference": -33.4, "mean_absolute_difference_as_percent_of_the_mean_size": 18.1, "mean_absolute_difference_in_changes_between_members_as_percent_of_their_mean_size": 13.3}, "LDA against r²SCAN+rVV10": {"on_each_member's_sign": {"agree": 4, "disagree": 0}, "on_each_pair's_order": {"agree": 6, "disagree": 0}, "mean_difference": -33.1, "mean_absolute_difference_as_percent_of_the_mean_size": 17.9, "mean_absolute_difference_in_changes_between_members_as_percent_of_their_mean_size": 17.3}}}, {"quantity": "the energy of the change from the bare film, against free H2O at 0 K, in eV for each pair of charges", "methods_and_checks": ["Single points, in VASP unless another code is named, on r²SCAN+rVV10 structures that the learned potential PET-MAD searched, at 0 K with static nuclei. One-shot HSE06 is HSE06's energy and levels on r²SCAN+rVV10's orbitals, without self-consistency. It hasn't been checked against measurements. A search with twice the effort, from another seed, found a lower form, by over 0.02 J/m², in 3 of 34 films with an ending or moved ions that keep their phase. The largest gain was 0.09 J/m², or 8% of their mean surface energy. The records give the forms so found, but a film with no such start may have missed as much."], "members": [{"member": "1 × (OH⁻ added on the polarisation's positive face and H⁺ added on its negative one)", "note": "Its faces have over 11 μC/cm² of uncancelled charge. The gap of the film is closed in r²SCAN+rVV10, so electrons may have moved between its faces or into empty states. Its k-mesh is then too coarse, so its energies and the vacuum's step are unsure, and no band edge is given. The bare film that its change counts from is only metastable, 0.14 J/m² over one that has left the phase, in r²SCAN+rVV10.", "r²SCAN+rVV10": -3.634, "r²SCAN": -3.607, "PBEsol": -3.23, "LDA": -3.202}, {"member": "2 × (OH⁻ added on the polarisation's positive face and H⁺ added on its negative one)", "note": "The bare film that its change counts from is only metastable, 0.14 J/m² over one that has left the phase, in r²SCAN+rVV10.", "r²SCAN+rVV10": -3.107, "r²SCAN": -3.07, "PBEsol": -2.694, "LDA": -2.645}, {"member": "3 × (OH⁻ added on the polarisation's positive face and H⁺ added on its negative one)", "note": "Its faces have over 11 μC/cm² of uncancelled charge. The gap of the film is closed in r²SCAN+rVV10, so electrons may have moved between its faces or into empty states. Its k-mesh is then too coarse, so its energies and the vacuum's step are unsure, and no band edge is given. The bare film that its change counts from is only metastable, 0.14 J/m² over one that has left the phase, in r²SCAN+rVV10.", "r²SCAN+rVV10": -1.637, "r²SCAN": -1.565, "PBEsol": -1.364, "LDA": -1.37}, {"member": "4 × (OH⁻ added on the polarisation's positive face and H⁺ added on its negative one)", "note": "Its faces have over 11 μC/cm² of uncancelled charge. The gap of the film is closed in r²SCAN+rVV10, so electrons may have moved between its faces or into empty states. Its k-mesh is then too coarse, so its energies and the vacuum's step are unsure, and no band edge is given. A triplet of the film lies 0.17 eV lower in r²SCAN+rVV10. The values are those without spin. The bare film that its change counts from is only metastable, 0.14 J/m² over one that has left the phase, in r²SCAN+rVV10. Some of its molecules are on no cation, and its levels depend on how those are turned, so they aren't compared.", "r²SCAN+rVV10": -0.855, "r²SCAN": -0.767, "PBEsol": -0.654, "LDA": -0.704}], "agreement": {"margin": 0.03, "all methods": {"on_each_member's_sign": {"agree": 4, "disagree": 0}, "on_each_pair's_order": {"agree": 6, "disagree": 0}}, "r²SCAN against r²SCAN+rVV10": {"on_each_member's_sign": {"agree": 4, "disagree": 0}, "on_each_pair's_order": {"agree": 6, "disagree": 0}, "mean_difference": 0.056, "mean_absolute_difference_as_percent_of_the_mean_size": 2.4, "mean_absolute_difference_in_changes_between_members_as_percent_of_their_mean_size": 2.2}, "PBEsol against r²SCAN+rVV10": {"on_each_member's_sign": {"agree": 4, "disagree": 0}, "on_each_pair's_order": {"agree": 6, "disagree": 0}, "mean_difference": 0.323, "mean_absolute_difference_as_percent_of_the_mean_size": 14.0, "mean_absolute_difference_in_changes_between_members_as_percent_of_their_mean_size": 7.8}, "LDA against r²SCAN+rVV10": {"on_each_member's_sign": {"agree": 4, "disagree": 0}, "on_each_pair's_order": {"agree": 6, "disagree": 0}, "mean_difference": 0.328, "mean_absolute_difference_as_percent_of_the_mean_size": 14.2, "mean_absolute_difference_in_changes_between_members_as_percent_of_their_mean_size": 11.2}}}]}